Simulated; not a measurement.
{"formula": "CdZnTe2", "space_group": "I-42d", "property": "infrared spectrum", "method": {"name": "r²SCAN+rVV10, from the harmonic vibrations at Γ and the Born charges, with the response to a field in r²SCAN", "program": "our DFT code", "known_error": "In our tests of r²SCAN on 200 measured infrared and Raman lines of 41 crystals, half of the frequencies were within 1.6% and nine in ten within 7%, soft ones worst, but no intensity was compared with a measurement."}, "notes": ["By symmetry, the optical modes are A1 + 3B1, seen in Raman spectra alone; 3B2 + 6E, seen in both Raman and infrared spectra; and 2A2, seen in neither.", "The lines are at their harmonic, transverse frequencies. Stability away from Γ wasn't calculated. Only some are described one by one, mostly the strongest. Intensities are areas, averaged over directions and for a mole of the formula as it's written. A relative one has the largest as 100. Brackets give the direction of the field that is absorbed. Only the main shares of the kinetic energy are given. A line with no motion named may still stretch bonds.", "The values leave out spin–orbit coupling.", "The remaining notes are on the crystal's structure and ground state.", "Only estimates put some other structures of this formula higher, so one may still be lower. They rest partly on a stored DFT result in VASP's r²SCAN+rVV10, shifted by a fit to the scale of our DFT code's r²SCAN+rVV10, and partly on a structure that a learned potential relaxed, and DFT didn't.", "The gap in r²SCAN+rVV10 is typically 20 to 30% too narrow, by our tests.", "With spin–orbit coupling a gap in r²SCAN+rVV10 is usually too narrow, so it needn't be nearer the real one than the gap without."], "caution": "Some of these results are doubtful; see the notes after them.", "values": {"infrared_active_lines": 9, "strongest_line_cm-1": 174, "its_intensity_km_per_mol": 118, "total_intensity_km_per_mol": 520, "highest_polar_longitudinal_frequency_cm-1": 197, "lines": [{"frequency_cm-1": 40, "symmetry": "E (⊥ c)", "relative_intensity": 0, "raman_active": true, "kinetic_energy": "Cd 47%, Te 43%"}, {"frequency_cm-1": 135, "symmetry": "E (⊥ c)", "relative_intensity": 46, "raman_active": true, "kinetic_energy": "Cd 64%, Zn 19%, Te 17%", "motion": "stretches Cd–Te"}, {"frequency_cm-1": 148, "symmetry": "B2 (∥ c)", "relative_intensity": 80, "raman_active": true, "kinetic_energy": "Te 57%, Cd 38%", "motion": "stretches Cd–Te"}, {"frequency_cm-1": 150, "symmetry": "E (⊥ c)", "relative_intensity": 52, "raman_active": true, "kinetic_energy": "Te 55%, Cd 44%", "motion": "stretches Cd–Te"}, {"frequency_cm-1": 169, "symmetry": "E (⊥ c)", "relative_intensity": 94, "raman_active": true, "kinetic_energy": "Zn 64%, Te 34%", "motion": "stretches Zn–Te"}, {"frequency_cm-1": 174, "symmetry": "E (⊥ c)", "relative_intensity": 100, "raman_active": true, "kinetic_energy": "Zn 57%, Te 43%", "motion": "stretches Zn–Te"}, {"frequency_cm-1": 181, "symmetry": "B2 (∥ c)", "relative_intensity": 66, "raman_active": true, "kinetic_energy": "Zn 54%, Te 46%", "motion": "stretches Zn–Te"}], "all_absorbing_lines_cm-1": [40, 55, 64, 135, 148, 150, 169, 174, 181], "their_relative_intensities": [0, 1, 1, 46, 80, 52, 94, 100, 66]}, "structure": {"cell": {"a": 6.321, "c": 12.481}, "sites": [["Cd", "4a", 0, 0, 0], ["Zn", "4b", 0, 0, 0.5], ["Te", "8d", 0.2745, 0.25, 0.125]], "relaxed_in": "r²SCAN+rVV10", "starting_structure": "a calculated one from the Materials Project"}, "ground_state": {"method": "r²SCAN+rVV10", "program": "our DFT code", "energy_above_hull_meV_per_atom": 4, "magnetic_order": "none"}, "notes_on_the_results": {"notes": ["The second strongest line, at 169 cm⁻¹, is 94% as strong as the strongest, so a small error could make them change places.", "The Born charges, as means over directions and each element's atoms, are 2.18 for Cd, 2.06 for Zn and −2.12 for Te."]}, "run_times": {"this_property": ["Our DFT code, r²SCAN+rVV10 finite-difference Γ-point phonons with their ground state (8 atoms, 5×5×5 k-mesh): 5.6 min on 16 vCPUs (AMD EPYC).", "Our DFT code, r²SCAN DFPT permittivity and Born charges with their ground state (8 atoms, 5×5×5 k-mesh, 10×10×10 k-mesh for the field's response in a reduced basis): 6.0 min on 16 vCPUs (AMD EPYC).", "Together these used 3.1 vCPU-hours."]}}